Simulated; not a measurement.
{"formula": "Si2(CN2)N2", "space_group": "Aea2", "property": "point defect", "of": {"defect": "Ti on Si's site"}, "method": {"name": "r²SCAN supercell at one k-point, searched from several starting structures in PBEsol, corrected for its size, and set against HSE06's band edges", "program": "VASP 6.6.1, with our DFT code for the band edges and the permittivity, and pydefect 0.10.1 for the correction", "known_error": "This sort of defect wasn't checked systematically, but donors' levels deeper than 0.1 eV were 0.4 eV from measured ones on average, and anion vacancies' 0.6 eV; formation energies were 0.5 eV off for Schottky and Frenkel pairs, nearly all in halides, and a like calculation of neutral oxygen vacancies was 0.8 eV off."}, "notes": ["Charges from +2 to −4 were calculated, in a supercell of 84 atoms whose images lie 10.9 Å apart. There, at one mean-value k-point, away from Γ, VASP relaxed 41 defect structures with PBEsol, and then, with r²SCAN, the best at each charge that the defect held. A relaxation stops, often at its first step in the second functional, once it is predicted to gain under 4 meV more in the first or 8 meV in the second, and that gain is counted. One that runs out of steps may have up to 50 meV left. The size correction (after Kumagai and Oba) uses a static permittivity of 4.9 to 8.8 by axis.", "An electron that might trap itself beside it wasn't sought. Only the nearest neighbours are listed, so longer bonds may be left out.", "The remaining notes are on the crystal's structure and ground state.", "The gap in r²SCAN is typically 20 to 30% too narrow, by our tests."], "caution": "Some of these results are doubtful; see the notes after them.", "values": {"stable_charges": null, "transition_levels": null, "formation_energy_with_fermi_level_at_valence_band_top_eV": null, "formation_energy_with_fermi_level_in_mid_gap_eV": null}, "structure": {"cell": {"a": 5.469, "b": 13.925, "c": 4.85}, "sites": [["Si", "8b", 0.0971, 0.2023, 0], ["C", "4a", 0, 0, 0.0489], ["N", "8b", 0.0286, 0.0856, 0.0551], ["N", "8b", 0.1257, 0.2281, 0.6543]], "relaxed_in": "r²SCAN", "starting_structure": "a calculated one from the Materials Project"}, "ground_state": {"method": "r²SCAN", "program": "our DFT code", "energy_above_hull_meV_per_atom": 85, "magnetic_order": "none"}, "notes_on_the_results": {"notes": ["The band edges are HSE06's, by our DFT code, 5.8 eV apart. Aligned by the mean electrostatic potential, HSE06's valence-band top lies 0.60 eV below r²SCAN's, and its conduction-band bottom 0.24 eV above r²SCAN's, whose gap is 4.93 eV with the supercell's settings. Unless it is said below, a deep level stays put while those edges move, so its depth changes by that edge's shift.", "The defect's levels aren't settled, since at a charge of −4 the whole cell rearranged. Started from the same rearrangement, the perfect supercell gains nothing that matters in PBEsol, so the rearrangement is the defect's own, and reaches too far for this cell.", "The study goes on without counting those runs of the defect, so none of the numbers below is settled. As the Fermi level rises through the gap, the defect's charge goes from +1 to 0, then −1. (+1/0) lies 0.35 eV above the valence-band top and 5.42 eV below the conduction-band bottom: its hole traps itself on and around one N (one with 1 C and 1 Si neighbours), though it is at the point of spreading. That comes from the closed shell's own orbital, counted from the band edge, which avoids the self-interaction that spreads such a carrier. This level moves with that edge, so HSE06's shift is no part of its depth. In our tests a carrier that spreads this far over its neighbours came out 0.2 to 0.3 eV too deep in a cell of the usual size. This study doesn't try the perfect crystal, which may trap a hole as deeply by itself. (0/−1) lies 3.93 eV above the valence-band top and 1.85 eV below the conduction-band bottom.", "At a charge of 0, it has 4 N at 1.89 Å, where Si had 4 N at 1.69 to 1.73 Å. At a charge of −1, with one unpaired electron and 90% of the atoms' spin on one Ti, it has 4 N at 1.96 to 2.00 Å, where Si had 4 N at 1.69 to 1.73 Å, and lies 0.3 Å off the site, and one N atom has moved 0.8 Å away from the defect's site. At a charge of +1 the defect has the trapped hole. 29% of its orbital is on one N, with 37% in all on two more N nearby. The first N's bond to C, of 1.20 Å, hardly changes, and its bond to Si, of 1.68 Å, lengthens by 0.05 Å. Farther out, one N at 7.33 Å moves most, by 0.13 Å.", "Formation energy, not settled: 1.00 eV with the Fermi level in mid-gap (0.65 eV at the valence-band top and −0.84 eV at the conduction-band bottom), with chemical potentials, counted from the elements at 0 K, of −3.98 eV for Ti and −2.99 eV for Si, in equilibrium with elemental C, solid Si₃N₄ from the Materials Project and solid Ti₈N₉ from our own calculations. By these energies the crystal can't form from N₂ at 1000 K and 1 bar (−1.03 eV for N), so, of the growths that its competing phases allow, the one that needs the least of that gas is taken, whether or not it is the best. Where the energy is below zero, the defect would form until it had moved the Fermi level. These energies put the crystal 82 meV per atom above its competing phases of other formulas, so it is taken as level with them, which narrows the chemical potentials' range or fixes them.", "At a charge of −1 the defect can capture a hole from the valence-band top, which frees 3.93 eV. Its luminescence isn't settled, since its levels aren't, so these numbers are only for information. The atoms then move, by 3.4 amu^½ Å in mass-weighted distance, and give 0.88 eV to phonons, so the emission peaks at 3.04 eV. Of that relaxation, 0.24 eV is the correction for the cell's size, mostly for the ions' polarisation beyond it. The motion and its forces are only those within the cell. By the forces that set off that motion, the phonons' mean energy is 102 meV, and so the Huang–Rhys factor is 8.7. That makes the band 0.71 eV wide at half its height in the cold, and 0.72 eV at 300 K. The two states' parabolas cross 2.6 eV up, which is the classical barrier to capture without light. Any error in HSE06's gap passes into these energies.", "At a charge of −4 at least one starting structure didn't settle, or rearranged the whole cell, and is left out. Where Ti has a partly filled d or f shell, its levels are less sure, since r²SCAN misplaces such a shell.", "These further numbers aren't settled. Another state at a charge of −4 isn't counted, since the whole cell rearranged. If it is counted, then by r²SCAN's own states, at +2, 0, −1, −2, −3 and −4, without the trapped one, (−1/−4) lies 0.24 eV below the conduction-band bottom."]}, "run_times": {"this_property": ["Our DFT code, r²SCAN single point (14 atoms, 75 k-points): 8 s on 4 vCPUs (AMD EPYC).", "Our DFT code, HSE06 single point with band energies (14 atoms, 36 k-points, bands at 5 k-points): 26 s on 16 vCPUs (AMD EPYC).", "Our DFT code, r²SCAN single point with band energies (14 atoms, 144 k-points, bands at 4 k-points): 12 s on 4 vCPUs (AMD EPYC).", "Our DFT code, r²SCAN DFPT Γ-point phonons, permittivity and Born charges with their ground state (14 atoms, 75 k-points, 75-point k-mesh for the density and further k-points of its own for the field's response): 12 s on 16 vCPUs (AMD EPYC).", "pydefect, finite-size charge corrections, 52 runs: 1 to 6 s each on 4 vCPUs, summing to 2.0 min.", "Its runs, timed or not, include those on the perfect crystal, and any on an element, but not those behind its hull of competing phases."]}}